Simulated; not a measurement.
{"subject": "Diffusion of one Cu adatom on Ta(110) under 3% of biaxial compression", "series": ["Adatoms on Ta(110) under 3% of biaxial compression, in which the adatom changes", "Cu adatoms on Ta(110), under strain, in which the biaxial strain changes"], "substrate": "The cell has Ta₆₄ and one adatom, in 11.07 × 11.07 Å at 109°, and is 22.5 Å high. It was cut from the bcc crystal (a = 3.294 Å in r²SCAN+rVV10), with close-packed rows along x, and its lowest 32 atoms are held. The clean slab was relaxed in each semilocal method, also from one random shake, which found nothing lower by over 0.02 eV. No other reconstruction was tried, whatever the real face does.", "method": {"r²SCAN+rVV10": "Plane-wave PAW in the DFT code, with a cutoff of 450 eV (the middle of a smooth one), 3 × 3 k-points centred on Γ, Gaussian smearing of 0.15 eV extrapolated to zero, and a dipole correction. Sites and saddles were run without spin, unless a test of each found a lower magnetic state. Each site and saddle is converged to 0.03 eV/Å on DFT's own forces, and each saddle's DFT curvature along its path is negative or nearly zero, unless a doubt says otherwise. Forces had an SCF tolerance of 1e-6 eV an atom, which is looser than the default. Each energy had the default, and the program's search for lower electronic states.", "PBEsol": "Converged in the same way at its own lattice constant (-0.4%), with a cutoff of 420 eV. Its points began at r²SCAN+rVV10's, and it had no search of its own for other sites or paths.", "RPBE": "Converged in the same way at its own lattice constant (+1.4%), with a cutoff of 420 eV. Its points began at r²SCAN+rVV10's, and it had no search of its own for other sites or paths.", "search": "The learned potential PET-MAD-S v1.6.0 and then PET-OMAD-S v1.0.0, corrected to this case's 10 r²SCAN+rVV10 points, proposed the structures. From 6 unlike places it found 1 site and traced 2 paths between sites, and 2 exchanges with one surface atom, of which DFT followed the lowest if it came within about 0.6 eV of the hops. Every energy here is DFT's, but which sites a saddle joins, and the stability of each point in other directions, rest on that corrected potential. An exchange that DFT didn't follow can still end far below the adatom's lowest site.", "left_out": "The energies have no zero-point or thermal part, and no spin–orbit coupling. The cell is neutral, and the surface has no defects but those named."}, "known_errors": ["No measurement on a strained, capped, alloyed or partly covered metal was compared. Against 87 measured barriers on flat faces, mostly of metals, r²SCAN+rVV10's median error is 26% (0.08 eV), more often too high than too low, which misses our mark of 20%. Between cases that share an adatom or a substrate and differ by over 0.1 eV, it has the right order in 169 of 186 pairs, with a mean error of 47% of the mean difference. The measurements have errors too, and those of different laboratories sometimes differ severalfold. On the 67 that all three have, the median errors are 25% in r²SCAN+rVV10, 26% in PBEsol and 19% in RPBE.", "Against 26 measured adsorption energies of metal atoms, nearly all on metals, r²SCAN+rVV10's median error is 26% (0.53 eV; always guessing the measured median gives 15%), and it binds too strongly in 21. That misses our mark of 10%.", "A harder search from other starts, begun on another potential, was made for 24 random cases of this sort. It changed none of 31 barriers by over 0.03 eV, and 2 more had a value in only one of the searches. Rearranged structures are only met by chance, and it met one over 0.1 eV below the usual search's lowest in 1 of those cases. In one its lowest site was 1.6 eV (20%) higher.", "In 15 random cases on flat metals, two more layers with a finer k-mesh and more vacuum changed barriers by a mean of 0.01 eV (2% of their mean size) and at most 0.03 eV, and adsorption energies by a mean of 0.04 eV (1% or less of their mean size) and at most 0.14 eV. In 1 case the larger cell gave no barrier. In one more the two cells' lowest sites were unlike structures, 2.8 eV apart.", "In 11 random cases on flat metals, a wider cell changed barriers by a mean of 0.01 eV (3% of their mean size) and at most 0.07 eV, and adsorption energies by a mean of 0.04 eV (1% of their mean size) and at most 0.11 eV. In one more the two cells' lowest sites were unlike structures, 1.1 eV apart."], "meanings": "An adsorption energy is from the clean slab and the free atom, and is negative where the atom binds. A barrier for hopping is the highest saddle on the lowest route that was found from the adatom's lowest site to a copy of it, less that site's energy. A structure counts as rearranged, and not as a site, if an atom of the slab has left its place, or if the adatom lies over 2 Å below where it would touch the slab from above (by covalent radii).", "energies_eV": {"barrier for hopping, in the easiest direction": {"r²SCAN+rVV10": 0.305, "PBEsol": 0.314, "RPBE": 0.271}, "adsorption energy": {"r²SCAN+rVV10": -4.142, "PBEsol": -4.019, "RPBE": -3.306}}, "agreement_between_methods": ["The barrier for hopping spans 0.043 eV among these 3 methods, or 14% of their mean size.", "The adsorption energy spans 0.836 eV among these 3 methods, or 22% of their mean size.", "They agree on the sign of each energy that more than one of them gives."], "rates_per_second": {"about": "At 25, 100, 250 and 400 °C, for crossing one copy of that saddle from the site that its barrier counts from, by transition-state theory with no tunnelling or recrossing. Every method takes r²SCAN+rVV10's prefactors, which treat the adatom alone, on a held slab, as a quantum harmonic oscillator. The prefactors haven't been checked against measurements, and an error of 0.1 eV in a barrier changes a rate 49-fold at 25 °C and 5.6-fold at 400 °C.", "hopping, in the easiest direction": {"prefactor": "1.3e12, 1.3e12, 1.3e12, 1.3e12 (from vibrations of 1.3, 3.4 and 5.4 THz at the site, and 3.2 and 5.6 THz across the saddle)", "r²SCAN+rVV10": "9.2e6, 1.0e8, 1.5e9, 6.9e9", "PBEsol": "6.5e6, 7.6e7, 1.2e9, 5.9e9", "RPBE": "3.5e7, 2.9e8, 3.2e9, 1.2e10", "fastest_over_slowest": "5.3, 3.8, 2.6, 2.1"}}, "routes_in_r²SCAN+rVV10": {"barrier for hopping, in the easiest direction": "Routes of this height span the whole plane. On the corrected potential one of them has 1 move, of 2.8 Å, and advances by (-2.8, 0.0) Å."}, "sites_and_saddles_in_r²SCAN+rVV10": {"lowest site": {"place": "a long bridge (the lattice's own site)", "nearest_neighbours_A": "2 Ta at 2.56, 2 Ta at 2.91", "height_over_the_clean_slab's_outermost_atom_A": 1.93, "most_displaced_atom_of_the_slab": "Ta, by 0.08 Å", "adatom's_Bader_charge_e": -0.42, "adatom's_Hirshfeld_moment_muB": 0.0, "change_in_the_work_function_eV": -0.26, "atoms_around_the_adatom_A": "Cu 0.00 0.00 0.00; Ta 0.97 1.37 -1.94; Ta -0.96 -1.37 -1.94; Ta -1.80 1.28 -1.89; Ta 1.81 -1.28 -1.89; Ta 0.00 0.00 -4.28"}, "saddle of the hop": {"energy_over_the_lowest_site_eV": 0.305, "place": "a short bridge", "nearest_neighbours_A": "2 Ta at 2.52", "height_over_the_clean_slab's_outermost_atom_A": 2.02, "most_displaced_atom_of_the_slab": "Ta, by 0.08 Å", "adatom's_Bader_charge_e": -0.38, "adatom's_Hirshfeld_moment_muB": 0.0, "change_in_the_work_function_eV": -0.29, "adatom's_rough_share_of_the_motion_along_the_path": 0.97, "atoms_around_the_adatom_A": "Cu 0.00 0.00 0.00; Ta -0.48 1.36 -2.06; Ta 0.48 -1.36 -2.06; Ta -2.27 -1.28 -1.94; Ta 2.27 1.28 -1.94; Ta -3.25 1.32 -1.99; Ta 3.25 -1.32 -1.99"}}, "clean_surface": {"work_function_eV": {"r²SCAN+rVV10": 5.13, "PBEsol": 4.97, "RPBE": 4.76}, "top_layer's_d_band_centre_from_the_Fermi_level_eV": {"r²SCAN+rVV10": {"Ta": 1.27}}}, "free_atom": {"moment_muB": {"r²SCAN+rVV10": 1.0, "PBEsol": 1.0, "RPBE": 1.0}}, "run_times": ["r²SCAN+rVV10 relaxation of a bulk metal in the DFT code (1 atoms): 12 s on 8 vCPUs (AMD EPYC).", "r²SCAN+rVV10 relaxation of a clean slab (64 atoms): 727 s on 16 vCPUs (AMD EPYC).", "search for sites and paths on the learned potential PET-MAD-S v1.6.0 (65 atoms): 128 s on 8 vCPUs (Intel Xeon).", "r²SCAN+rVV10 single points that steer the search in the DFT code, 2 runs (65 atoms): 77 to 362 s each on 16 vCPUs (AMD EPYC).", "search for sites and paths on the learned potential PET-OMAD-S v1.0.0, corrected to the DFT points so far, 2 runs (65 atoms): 139 to 219 s each on 8 vCPUs (AMD EPYC).", "r²SCAN+rVV10 points that settle a minimum, and its search for lower states, in the DFT code (65 atoms): 889 s on 16 vCPUs (AMD EPYC).", "r²SCAN+rVV10 points that settle a saddle, and its search for lower states, in the DFT code (65 atoms): 1,457 s on 16 vCPUs (AMD EPYC).", "r²SCAN+rVV10 single point of a clean slab, with the search for lower states, in the DFT code (64 atoms): 2,600 s on 16 vCPUs (Intel Xeon).", "r²SCAN+rVV10 states of a free atom in the DFT code (1 atoms): 31 s on 8 vCPUs (AMD EPYC).", "r²SCAN+rVV10 single points for the adatom's vibrations in the DFT code, 2 runs (65 atoms): 514 to 730 s each on 16 vCPUs (Intel Xeon).", "PBEsol relaxation of a bulk metal in the DFT code (1 atoms): 8 s on 8 vCPUs (AMD EPYC).", "PBEsol relaxation of a clean slab, 2 runs (64 atoms): 57 to 420 s each on 16 vCPUs (AMD EPYC, AMD EPYC 9755).", "PBEsol single point of a clean slab, with the search for lower states, in the DFT code (64 atoms): 898 s on 16 vCPUs (AMD EPYC 9755).", "PBEsol states of a free atom in the DFT code (1 atoms): 11 s on 8 vCPUs (AMD EPYC).", "PBEsol points that settle a minimum, and its search for lower states, in the DFT code (65 atoms): 382 s on 16 vCPUs (AMD EPYC).", "PBEsol points that settle a saddle, and its search for lower states, in the DFT code (65 atoms): 970 s on 16 vCPUs (AMD EPYC 9755).", "RPBE relaxation of a bulk metal in the DFT code (1 atoms): 9 s on 8 vCPUs (AMD EPYC).", "RPBE relaxation of a clean slab, 2 runs (64 atoms): 37 to 647 s each on 16 vCPUs (AMD EPYC, Intel Xeon).", "RPBE single point of a clean slab, with the search for lower states, in the DFT code (64 atoms): 1,625 s on 16 vCPUs (Intel Xeon).", "RPBE states of a free atom in the DFT code (1 atoms): 11 s on 8 vCPUs (AMD EPYC).", "RPBE points that settle a minimum, and its search for lower states, in the DFT code (65 atoms): 593 s on 16 vCPUs (Intel Xeon).", "RPBE points that settle a saddle, and its search for lower states, in the DFT code (65 atoms): 1,416 s on 16 vCPUs (AMD EPYC 9755)."]}